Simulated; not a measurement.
{"material": "amorphous Hf₅₈La₃₄Sr₈ oxide", "nominal_atomic_percent": {"Hf": 21.09, "La": 12.36, "O": 63.64, "Sr": 2.91}, "how_its_cells_were_made": "The learned potential PET-MAD-S 1.6 cooled 6 melts of about 99 atoms (starting temperature 4500 K) at 98 to 99 K/ps, with its pressure corrected to DFT's, to 45% of their starting temperature, and then to 300 K in a few ps. VASP, in r²SCAN+rVV10 without spin, then relaxed each glass's atoms and volume at 0 K. Springs kept the hot anions from pairing. So fast a quench leaves more disorder than a real glass has, and the composition may really crystallise or unmix.", "cell": "Number 1 of 6. One cell's values scatter about the glass's.", "atoms_in_the_cell": {"Hf": 21, "La": 12, "O": 63, "Sr": 3}, "structure": {"method": "A learned potential's quench, last relaxed in r²SCAN+rVV10 by our DFT code.", "cubic_cell_side_angstrom": 11.213, "positions_angstrom": {"Hf": [[5.04, 2.31, 4.79], [0.11, 7.21, 3.82], [0.09, 7.79, 0.44], [10.92, 10.34, 2.66], [10.38, 0.54, 7.44], [3.93, 7.53, 7.02], [5.62, 6.16, 4.41], [8.7, 1.94, 1.34], [9.32, 9.15, 5.82], [5.81, 7.3, 10.55], [8.65, 9.74, 10.43], [3.18, 2.07, 10.44], [7.98, 4.01, 3.97], [2.54, 2.43, 6.89], [7.94, 0.62, 4.27], [5.61, 9.78, 4.4], [5.99, 10.0, 7.66], [8.64, 3.36, 7.11], [0.16, 0.22, 10.82], [11.08, 5.13, 6.51], [7.91, 6.48, 7.32]], "La": [[7.98, 7.79, 2.21], [6.93, 1.53, 9.57], [2.69, 1.06, 2.6], [3.18, 7.83, 2.23], [3.06, 9.65, 9.97], [11.2, 8.05, 8.34], [5.09, 4.41, 8.46], [0.18, 4.31, 1.6], [2.17, 5.44, 10.0], [2.62, 4.65, 4.04], [2.09, 10.18, 5.72], [5.54, 4.27, 1.17]], "O": [[2.32, 3.41, 0.32], [0.09, 5.23, 4.48], [7.16, 10.3, 3.14], [10.13, 6.82, 2.0], [3.79, 0.5, 0.37], [1.06, 0.99, 6.91], [8.68, 1.51, 7.93], [3.77, 6.43, 5.33], [4.05, 10.22, 3.24], [9.96, 9.9, 0.83], [9.45, 5.26, 7.99], [10.94, 9.82, 6.86], [0.77, 9.42, 10.34], [4.59, 5.69, 10.75], [10.36, 7.23, 5.84], [0.88, 11.2, 4.02], [6.0, 4.12, 4.62], [10.59, 3.1, 6.89], [6.93, 6.24, 0.64], [4.55, 9.4, 6.12], [2.08, 7.47, 11.21], [7.2, 2.15, 2.99], [10.08, 10.92, 9.28], [6.94, 6.38, 9.04], [7.29, 9.65, 5.85], [1.73, 0.74, 9.77], [4.43, 5.75, 2.78], [9.51, 0.68, 2.93], [8.45, 4.98, 5.75], [1.64, 8.2, 4.61], [9.66, 7.95, 10.28], [7.24, 3.67, 8.47], [6.01, 0.6, 5.08], [7.42, 10.37, 8.95], [9.46, 3.5, 2.68], [4.98, 0.26, 8.41], [1.34, 2.95, 3.03], [9.41, 0.08, 5.65], [8.73, 8.22, 7.57], [1.0, 0.04, 1.38], [2.39, 8.7, 7.73], [6.12, 6.71, 6.38], [2.85, 3.18, 8.73], [5.06, 2.84, 10.36], [0.02, 5.8, 10.91], [4.52, 8.6, 0.32], [4.45, 3.14, 6.52], [10.41, 1.95, 0.28], [3.67, 6.14, 8.3], [0.78, 8.64, 2.2], [5.12, 8.5, 8.67], [4.27, 2.79, 3.01], [3.2, 1.38, 5.17], [0.93, 6.01, 7.88], [9.82, 8.9, 3.84], [7.88, 0.39, 0.22], [7.66, 3.25, 0.28], [5.79, 7.99, 3.55], [7.16, 8.8, 0.13], [1.55, 6.1, 2.57], [7.42, 5.83, 3.34], [8.32, 2.44, 5.3], [1.64, 3.91, 6.09]], "Sr": [[5.75, 10.59, 1.15], [10.99, 2.15, 4.57], [8.76, 5.31, 10.42]]}}, "density": {"method": "The volume that VASP's r²SCAN+rVV10 gave after the learned potential's quench.", "known_error": "It was 4% from the measured density (root mean square) in 45 oxide glasses and dense films.", "g_per_cm3": 7.87}, "thermal_conductivity": {"method": "Calculated by the harmonic theory of Allen and Feldman, in r²SCAN+rVV10 without spin, by our plane-wave PAW DFT code. That relaxed the cell's atoms again at its volume, to 0.003 eV/Å, and found its force constants by perturbation theory, at 500 eV and Γ. They were interpolated to 4×4×4 wavevectors, with the long-ranged forces of the Born charges. A mode's diffusivity sums its couplings to the others by the heat flux, and we gave that sum's delta function a Gaussian's standard deviation of 0.96 meV, which is four spacings of the lower half of the modes. The modes have Bose–Einstein statistics, and the structure is frozen at every temperature. Anharmonicity, the long free paths of sound waves, any electrons' heat and a film's interfaces are left out.", "known_error": "It usually reads low, and it failed its check on films. For about 55 bulk oxide glasses at room temperature, it gave a median 0.8 of the measured value, and 0.65 to 1.1 for eight in ten. About a quarter of those were measured as diffusivities, which we multiplied by our own heat capacities. For 19 oxide and nitride films the median was 0.8 too, but that range was 0.5 to 1.6, and it predicted the changes between one laboratory's films no better than assuming none. In–Zn and In–Ga–Zn oxides read 0.45 to 0.75, and no oxide of Hf or Zr could be checked. Other temperatures are nearly unchecked, and the cold values can be much lower still, as Si₃N₄'s was at 100 K.", "cautions": ["Some of these results are doubtful; see the notes after them."], "at_300_k_w_per_m_k": 0.763, "along_x_y_and_z_at_300_k_w_per_m_k": [0.76, 0.784, 0.746], "by_temperature_w_per_m_k": {"100 K": 0.419, "150 K": 0.555, "200 K": 0.651, "250 K": 0.717, "300 K": 0.763, "400 K": 0.819, "500 K": 0.85, "600 K": 0.867}, "notes_on_the_results": {"cautions": ["In this cell, the Bragg reflections are near or over our limit for a glass, so there may be some crystalline order.", "In this cell, some interpolated modes away from Γ are imaginary, and are left out."]}}, "dielectric_response": {"method": "Perturbation theory in r²SCAN+rVV10 by our DFT code, on a shifted 2×2×2 mesh, with the ions' part from the harmonic modes at Γ. One soft mode can dominate that part in a cell.", "known_error": "These weren't themselves checked against measurements. In 356 oxide cells both constants were a median 2% above those of a method in VASP, whose static constant erred by about 25% against measured oxides. That one was 1.6 to 1.8 times too high for five of nine films with much La or Zr, and only 0.4 to 0.6 of the four highest measured constants, those of Nb₂O₅, SrTa₂O₆, LaLuO₃ and a bismuth borate.", "electronic_dielectric_constant": 4.18, "static_dielectric_constant": 22.1, "mean_born_charges_e": {"Hf": 4.77, "La": 4.18, "O": -2.51, "Sr": 2.53}}, "run_times": ["r²SCAN+rVV10 relaxation, perturbation theory with a field and Allen–Feldman sums in our DFT code (99 atoms): 946 s on 16 vCPUs (AMD EPYC)."]}